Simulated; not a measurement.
{"formula": "Ni2ZnAl", "space_group": "P4/mmm", "property": "Bader charges", "method": {"name": "r²SCAN, with Bader's analysis of the density", "program": "our DFT code", "known_error": "In our tests on over 100 crystals, our DFT code's and VASP's mean charges of an element differed by 0.01 e in the median, and by about 0.3 e at most, in perchlorates, where our DFT code's match a calculation with all the electrons."}, "notes": ["A Bader charge is not an oxidation state: in a salt it's usually smaller, and in an alloy it also counts how the atoms share the space.", "Our own script averages the atoms' charges, and gives any maximum of the density on a bond between two like atoms of a non-metal or metalloid to those atoms.", "Electrons between the atoms, as in an electride, count as an atom's unless the density has a maximum there."], "structure": {"cell": {"a": 2.853, "c": 5.723}, "sites": [["Ni", "2g", 0, 0, 0.2553], ["Zn", "1c", 0.5, 0.5, 0], ["Al", "1d", 0.5, 0.5, 0.5]], "relaxed_in": "r²SCAN", "starting_structure": "a calculated one from the Alexandria database"}, "values": {"mean_charges_e": {"Ni": -1.07, "Zn": 0.2, "Al": 1.93}, "mean_basin_volumes_Å3": {"Ni": 14.9, "Zn": 11.4, "Al": 5.5}}, "ground_state": {"method": "r²SCAN", "program": "our DFT code", "energy_above_hull_meV_per_atom": 0, "magnetic_order": "none"}, "run_times": {"this_property": ["Our DFT code, r²SCAN single point with Bader charges (4 atoms, 4,536 k-points): 22 s on 4 vCPUs (AMD EPYC)."]}}